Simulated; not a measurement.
{"formula": "Pd3Bi", "space_group": "Pmma", "property": "surface energy and work function", "of": {"face": "(1 0 0)", "terminations": ["Pd3Bi, with Pd3Bi at 2.37 Å beneath it as cut", "Pd3Bi, with Pd3Bi at 2.37 Å beneath it as cut"]}, "method": {"name": "r²SCAN on a slab", "program": "dft", "known_error": "In our r²SCAN tests, work functions were 0.2 eV too low on average and up to 0.7 (37 faces of 16 crystals), and five elements' mean surface energies within 21% of measurement; compounds' are untested."}, "notes": ["The surface stress is rough: in our test on one face of a metal, it went from 0.8 to 1.9 N/m with the mesh and the thickness.", "The cut breaks 20.6 Pd–Bi (2.87 to 2.97 Å) and 20.6 Pd–Pd (2.87 to 2.93 Å) bonds per nm², for the two new faces together.", "The slab's two sides end in the same planes, but their atoms may lie differently, so its energy and stress are their means, and any pair of numbers has one for each.", "The slab is bare and stoichiometric. A learned potential (PET-OMat) chose its cut and starting positions, from which r²SCAN relaxed it, with its middle held. A reconstruction may have been missed, and no other thickness was tried.", "The values leave out spin–orbit coupling."], "values": {"mean_surface_energy_J_per_m2": 0.96, "work_function_eV": [4.54, 4.65], "mean_tensile_surface_stress_averaged_over_directions_N_per_m": 2.2, "outer_atoms_move_out_from_slab_middle_A": [{"Pd": -0.09, "Bi": 0.04}, {"Pd": -0.07, "Bi": 0.04}]}, "structure": {"cell": {"a": 9.483, "b": 5.802, "c": 5.023}, "sites": [["Pd", "2a", 0, 0, 0], ["Pd", "2f", 0.25, 0.5, 0.356], ["Pd", "4h", 0, 0.2495, 0.5], ["Pd", "4k", 0.25, 0.2497, 0.843], ["Bi", "2b", 0, 0.5, 0], ["Bi", "2e", 0.25, 0, 0.3537]], "relaxed_in": "r²SCAN", "starting_structure": "a calculated one from the Materials Project", "slab": {"atoms": 32, "thickness_A": 19.0, "surface_cell": {"a": 5.02, "b": 5.8, "gamma": 90.0}}}, "ground_state": {"method": "r²SCAN", "program": "dft", "energy_above_hull_meV_per_atom": 0, "magnetic_order": "none"}, "run_times": {"this_property": ["The learned potential PET-OMat, first guess at the structure, which DFT may not use (16 atoms): 10 s on 4 vCPUs (AMD EPYC).", "The learned potential PET-OMat, screening and relaxations of candidate slabs, 3 runs (at most 112 atoms): from 54 s (1 face) to 5.0 min (13 faces) on 16 vCPUs (AMD EPYC), summing to 7.3 min.", "r²SCAN relaxation in a fixed cell, 2 runs (cell with vacuum, 4 steps): 82 s (48 atoms, 28 k-points) and 94 s (32 atoms, 56 k-points) on 16 vCPUs (AMD EPYC).", "r²SCAN single point, 4 runs: from 86 s (16 atoms, 770 k-points) to 4.9 min (32 atoms, 110 k-points, cell with vacuum) on 4 vCPUs, summing to 12 min.", "r²SCAN relaxation in a fixed cell, 4 runs (cell with vacuum, 4 steps): from 57 s (32 atoms, 32 k-points) to 3.0 min (96 atoms, 14 k-points) on 16 vCPUs (AMD EPYC), summing to 6.5 min.", "r²SCAN single point, 6 runs: from 31 s (16 atoms, 792 k-points) to 3.8 min (96 atoms, 30 k-points, cell with vacuum) on 16 vCPUs (AMD EPYC), summing to 8.5 min.", "Together these used 7.6 vCPU-hours.", "These runs were for 6 cuts of its faces together."]}}